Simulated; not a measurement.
{"formula": "C8H8Cl4N4Zn", "space_group": "Cmcm", "property": "orbital make-up of the electronic states", "method": {"name": "r²SCAN+rVV10, with Löwdin's projections of the states", "program": "our DFT code", "known_error": "In our tests on 61 crystals, our DFT code and VASP agreed within 0.05 eV on a centre and 1 point on a share nine times in ten, but another choice of orbitals often changes a share by 10 to 60% of itself, and typically moves a centre by 0.1 eV, or by 0.3 for an early metal's d and 0.7 for a metal's p."}, "notes": ["Our DFT code projects the states on free atoms' orbitals, made orthogonal by Löwdin's method, and our own script averages over energy, so counts and shares are approximate.", "A shell's centre is the mean energy of the middle 80% of its filled states, over all its element's atoms, and its marks are the means around their 10% and 90% points. Its count includes its share of the bonds, so a formally empty shell has one too.", "In our tests against measurement (in arXiv:1505.05245 and arXiv:2007.11150), r²SCAN put the d states of Zn and Cd 1.6 to 3.2 eV too high.", "Energies are from the valence-band top, and states are counted down to −12 eV, or −17 for Zn 3d. A shell may have gaps between its marks, so its centre is a mean and needn't be a level. Weight in a distant band can pull a mark far out, and the centre too.", "The shares of the highest filled and the lowest empty state are means over any states that are degenerate with them. Those within 0.3 eV can differ, since a flatter band nearby can outweigh that state.", "The rest of the states lies in shells that aren't named, such as most elements' outer s, or in no orbital, as between the atoms. Most metals' empty p shells aren't projected on, so their neighbours' counts and shares take in part of that weight.", "The remaining notes are on the crystal's structure and ground state.", "In a crystal of molecules, the gap in r²SCAN+rVV10 was typically 35 to 45% narrower than by G₀W₀ in our tests."], "caution": "Some of these results are doubtful; see the notes after them.", "structure": {"cell": {"a": 8.635, "b": 9.153, "c": 14.969}, "sites": [["Zn", "4c", 0, 0.2007, 0.25], ["C", "8e", 0.1703, 0, 0], ["C", "8f", 0, 0.2823, 0.6314], ["C", "16h", 0.082, 0.099, 0.5477], ["N", "16h", 0.1257, 0.2155, 0.6007], ["H", "8e", 0.2955, 0, 0], ["H", "8f", 0, 0.3785, 0.6728], ["H", "16h", 0.2365, 0.2404, 0.619], ["Cl", "8f", 0, 0.3358, 0.1211], ["Cl", "8g", 0.2153, 0.0628, 0.25]], "relaxed_in": "r²SCAN+rVV10", "starting_structure": "a measured one from the Crystallography Open Database"}, "values": {"filled_shells": {"Zn 3d": {"electrons_per_atom": 10.0, "centre_eV": -4.87, "lower_mark_eV": -5.0, "upper_mark_eV": -3.6}, "C 2p": {"electrons_per_atom": 2.5, "centre_eV": -5.35, "lower_mark_eV": -9.6, "upper_mark_eV": -0.7}, "N 2p": {"electrons_per_atom": 3.5, "centre_eV": -6.58, "lower_mark_eV": -11.4, "upper_mark_eV": -2.2}, "H 1s": {"electrons_per_atom": 0.6, "centre_eV": -7.4, "lower_mark_eV": -11.3, "upper_mark_eV": -4.4}, "Cl 3p": {"electrons_per_atom": 5.7, "centre_eV": -1.24, "lower_mark_eV": -3.1, "upper_mark_eV": -0.5}}, "shares_within_0.3_eV_of_the_valence_band_top_percent": {"C 2p": 58, "Cl 3p": 26, "N 2p": 15, "Zn 3d": 1, "the rest": 1}, "shares_within_0.3_eV_of_the_conduction_band_bottom_percent": {"C 2p": 82, "N 2p": 13, "the rest": 4}, "shares_of_the_highest_filled_state_percent": {"C 2p": 59, "N 2p": 31, "Cl 3p": 10, "the rest": 1}, "shares_of_the_lowest_empty_state_percent": {"C 2p": 80, "N 2p": 15, "Cl 3p": 1, "the rest": 4}}, "ground_state": {"method": "r²SCAN+rVV10", "program": "our DFT code", "energy_above_hull_meV_per_atom": 122, "magnetic_order": "none"}, "notes_on_the_results": {"notes": ["What a shell has below the lowest energy that is counted, as in the 2s bands of N, O and F, is left out, so its count can be short. That limit may run through a band here, so the marks and centres of N 2p and H 1s may depend on it."]}, "run_times": {"this_property": ["Our DFT code, r²SCAN+rVV10 single point with density of states (50 atoms, 48 k-points, 324-point k-mesh for the density of states): 97 s on 16 vCPUs (Intel Xeon)."]}}